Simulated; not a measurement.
{"formula": "CaGeN2", "space_group": "I-42d", "property": "vacancy", "of": {"defect": "N vacancy", "charge": 0}, "method": {"name": "r²SCAN supercell, relaxed in a fixed cell", "program": "dft", "known_error": "In 25 pure metals the vacancy's energy was 0.3 eV from the measured one on average and up to 1.1 eV off, and five vacancies other than O's in compounds with a gap were 0.2 to 1.1 eV too low; no alloy or metallic compound was checked, and of magnetic compounds only two oxides, whose O vacancies were 0.3 and 0.9 eV too high."}, "notes": ["It is in a supercell of 64 atoms that repeats every 10.5 Å.", "In the compound the chemical potential of N is at most its element's, and wherever it is lower, the vacancy costs less by as much.", "Only the neutral defect was calculated, though in a crystal with a gap a charged one may cost less.", "The remaining notes are on the crystal's structure and ground state.", "A real form can lie above another if it is made at high pressure or temperature. DFT can also misrank two forms, as r²SCAN puts rutile above anatase, and hcp Co above bcc.", "The gap in r²SCAN is typically 20 to 30% too narrow, by our tests."], "caution": "Some of these results are doubtful; see the notes after them.", "values": {"formation_energy_with_its_atom_put_in_its_element_eV": 2.89, "the_same_with_no_atom_moved_eV": 3.38, "element_as": "N₂ molecules", "change_of_net_moment_muB": 1.0}, "structure": {"cell": {"a": 5.419, "c": 7.157}, "sites": [["Ca", "4a", 0, 0, 0], ["Ge", "4b", 0, 0, 0.5], ["N", "8d", 0.3295, 0.25, 0.125]], "relaxed_in": "r²SCAN", "starting_structure": "a calculated one from the Materials Project"}, "ground_state": {"method": "r²SCAN", "program": "dft", "energy_above_hull_meV_per_atom": 7, "magnetic_order": "none"}, "notes_on_the_results": {"notes": ["Relaxing moves the nearest atoms: 2 Ge by 0.07 Å inwards. The distances that shorten by 0.4 Å or more, to under 3.6 Å, are 2 Ca–N from 3.15 to 2.73 Å.", "The crystal's gap in r²SCAN is 3.35 eV, and the vacancy leaves 1.0 electrons in it, about 1.5 eV above the valence band, and 1.0 empty states in it, about 2.4 eV above the valence band. Further filled levels lie up to about 0.2 eV above the valence band.", "A learned potential (PET-OMat) finds the crystal itself ready to distort, which may be its own error, so DFT started from the undistorted crystal. Other minima weren't looked for, and one may be lower.", "The remaining notes are on the crystal's structure and ground state.", "The crystal lies 7 meV per atom above another structure of this formula, one from our own calculations in space group Pca2_1."]}, "run_times": {"this_property": ["The learned potential PET-OMat, relaxations of a supercell with a vacancy (63 atoms, 1 defect position): 57 s on 16 vCPUs (AMD EPYC).", "r²SCAN relaxation in a fixed cell, 3 runs (2×2×2 k-mesh): from 49 s (64 atoms, 5 steps) to 94 s (63 atoms, spin-polarised, 5 steps) on 4 vCPUs, summing to 3.9 min.", "r²SCAN single point, 6 runs: from 6 s (8 atoms, 4×4×4 k-mesh) to 3.1 min (63 atoms, 3×3×3 k-mesh, spin-polarised) on 4 vCPUs, summing to 6.6 min.", "Together these used 57 vCPU-minutes.", "Its runs, timed or not, include those on the perfect crystal, but not any shared ones behind its element's energy."]}}